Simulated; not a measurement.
{"property": "formation energy and charge levels of a defect in a 2D semiconductor or insulator", "host": "monolayer MoS₂ (2H) under 4% biaxial tension", "formula": "MoS2", "defect": "an interstitial of H inside the layer", "symbol": "H_i", "series": ["Interstitials in monolayer MoS₂ under 4% biaxial tension, with what is put in changing", "H_i in monolayer MoS₂, with the biaxial strain changing"], "method": "Plane-wave PAW DFT in our DFT code, on a free-standing monolayer that repeats only in its plane, with no symmetry and no vibrations. r²SCAN+rVV10 made 74 rough relaxations in a cell of 48 sites at one k-point, from different sites, remade bonds, random moves and net spins, and from the lowest neutral shapes among 120 relaxations in a learned potential. The search had no starts from the learned potential PET-MAD. In 3,051 other cases its starts gave a neutral form over 0.1 eV (4% of a typical gap) below the other first starts' in 1.0%, and such a form of another defect in 2.4%. That test covered only neutral states. r²SCAN+rVV10 relaxed the lowest few at each charge in the main cell of 108 sites at Γ, and HSE06, which has no dispersion here, relaxed the lowest few of those, and each charge's shape at the next. r²SCAN+rVV10 also tried HSE06's lowest. rev-vdW-DF2 relaxed only r²SCAN+rVV10's lowest, or failing that HSE06's. Each of these three functionals has its own lattice, which is strained and held. Forces were brought under 0.025 eV/Å. The charges from −2 to +2 were tried. The screened hybrid is a single point on HSE06's structure. It is r²SCAN with a share of exact exchange that follows the sheet's calculated screening, from 5% at short range to 100% at long range. Spin–orbit coupling is only in the values that name it, which are single points with any moment along the normal. Each listed charge's lowest state in the main cell was tested by our DFT code's search for lower electronic states. A charged cell is corrected to a lone defect by our own form of the dielectric-slab correction (after Komsa and others, Phys. Rev. X 4, 031044), with r²SCAN+rVV10's static polarisabilities and the far atoms' potentials.", "lab_check_and_known_error": "This kind missed its lab check for levels, sites and ionisation energies, and passed it for the type of doping. The levels were measured by tunnelling in Mo and W dichalcogenides on substrates, while these sheets are free, and are themselves uncertain by 0.1 to 0.35 eV. With spin–orbit shifts added, HSE06's one-electron levels missed 21 measured depths by 0.30 eV on average (14% of the gap, against a mark of 10%), mostly by being shallower, and ordered 87% of clearly different pairs rightly. Its charge transition levels missed 12 by 0.29 eV (15%), the screened hybrid's by 0.27 (14%), and both ordered only 55% rightly. HSE06 had the measured type of doping in 24 of 26 cases, and the site, shape or spin in 10 of 14, some of them measured on thicker crystals, and two hosts' ionisation energies missed by 3% on average. Before doubtful measurements were set aside those were 25 of 29, 10 of 15 and, for three hosts, 6%. No formation energy was checked against a measurement. In r²SCAN+rVV10, and mostly in Mo and W dichalcogenides, a cell about twice as large moved formation energies and levels by 0.02 eV on average (under 1% of the mean energy or gap), though a shallow carrier's can move by 0.2. In that functional VASP repeated 49 formation energies to 0.02 eV on average (0.7% of their mean size), and 99 levels to under 0.01 eV (0.3% of the gap). In 59 cases from across this kind, a search with three times the starts found an HSE06 state that was over 0.1 eV lower (4% of a typical gap) at 10 of 195 charges, by up to 0.85 eV, though at none in a Mo or W dichalcogenide.", "definitions": "A defect counts as named while its guests stay near their sites and no other atom leaves its own by most of a bond. Other defects of the same atoms, such as swaps, weren't searched in full. Charge transition levels are thermodynamic, between the lowest shapes and spins found at each charge, and include the weakly screened energy of charging a sheet in vacuum. Of the band gaps, only the screened hybrid's and G₀W₀'s have that energy too, so a level just beyond another method's edge (a negative depth) can be inside a free sheet's gap. The screened hybrid's depths can be a few tenths of an eV too large, as its gap is mostly wider than G₀W₀'s and lacks spin–orbit coupling. A substrate or a dielectric would narrow the gap, and make donors and acceptors shallower. A carrier spreads over the cell if its mean weight on the outer half of the atoms is over 60% of that on all. A charge that is only such a carrier isn't counted, and a method that doesn't hold a charge has no value for its levels. A defect that is positive at mid-gap acts as a donor, and one that is negative as an acceptor, while a neutral one may still be a deep trap. There two charges are given where a level lies within 0.1 eV, and a neutral defect's spread carrier counts as given up. The screening length is 2π times the in-plane polarisability. One-electron levels are Kohn–Sham eigenvalues above that method's valence band, aligned by the far atoms with no charge correction. They're among the ten bands on either side of the last filled one, less those that spread over the cell. Without spin or spin–orbit coupling each holds two electrons. HSE06's solid reservoirs have r²SCAN+rVV10's cells, which are scaled to its own minimum unless they hold layers, chains or molecules. In a limit that is rich in one of the host's elements, the monolayer sets the other's, and no further compound is considered. A method in which the monolayer is unstable against its elements has no such limits. Heights count from the bent sheet, and nearest atoms are in Å from the defect's middle, with z along the normal. Moments are Hirshfeld's. A small v is a vacancy.", "notes": ["In HSE06 and r²SCAN+rVV10 neutral H_i is metastable, since the same atoms are lower as another defect, which is described at the end. No barrier between them was calculated, and no other neutral value is of that form.", "At the charge +2, r²SCAN+rVV10 didn't hold a further hole at the defect.", "At the charge -1, HSE06 didn't hold a further electron at the defect.", "At the charge -2, r²SCAN+rVV10 didn't hold a further electron at the defect."], "host_values": {"lattice_constants_Å": {"HSE06": [3.276], "r²SCAN+rVV10": [3.299], "rev-vdW-DF2": [3.297]}, "bonds_in_HSE06_Å": {"Mo–S": [2.42]}, "band_gap_eV": {"HSE06": 1.29, "screened hybrid": 1.76, "r²SCAN+rVV10": 0.88, "rev-vdW-DF2": 0.9, "r²SCAN+rVV10 with spin–orbit coupling": 0.88}, "valence_band_from_the_vacuum_eV": {"HSE06": -6.16, "screened hybrid": -6.36, "r²SCAN+rVV10": -5.9, "rev-vdW-DF2": -5.94, "r²SCAN+rVV10 with spin–orbit coupling": -5.9}, "static_screening_length_in_r²SCAN+rVV10_Å": 46.4, "formation_energy_eV_per_formula_unit": {"HSE06": -2.77, "r²SCAN+rVV10": -2.63, "rev-vdW-DF2": -2.54}}, "formation_energy_when_neutral_eV": {"caution": "Some of these results are doubtful; see the notes after them.", "from H₂ gas": {"HSE06": 1.42, "r²SCAN+rVV10": 1.28, "rev-vdW-DF2": 1.3}, "notes_on_the_results": {"caution": ["A carrier spreads over the cell, so this value depends on the cell's size. In r²SCAN+rVV10 it moves by +0.21 eV from Γ to the zone's boundary. At the charge 0 the same atoms were 0.2 eV lower as another defect, in HSE06, which isn't counted."]}}, "energy_released_as_the_free_neutral_atom_joins_the_sheet_eV": {"HSE06": 0.84, "r²SCAN+rVV10": 1.05, "rev-vdW-DF2": 1.13}, "charge_with_the_Fermi_level_at_mid_gap": {"HSE06": "+1", "screened hybrid": "+1", "r²SCAN+rVV10": "+1", "rev-vdW-DF2": "+1"}, "charges_stable_within_the_gap": {"HSE06": [1, 0], "screened hybrid": [1, 0]}, "charge_transition_levels": [{"transition": "(+1/0)", "caution": "Some of these results are doubtful; see the notes after them.", "from_the_vacuum_eV": {"HSE06": -5.37, "screened hybrid": -5.33, "r²SCAN+rVV10": -5.46, "rev-vdW-DF2": -5.45, "r²SCAN+rVV10 with spin–orbit coupling": -5.45}, "above_the_valence_band_eV": {"HSE06": 0.79, "screened hybrid": 1.03, "r²SCAN+rVV10": 0.45, "rev-vdW-DF2": 0.49, "r²SCAN+rVV10 with spin–orbit coupling": 0.44}, "below_the_conduction_band_eV": {"HSE06": 0.5, "screened hybrid": 0.73, "r²SCAN+rVV10": 0.43, "rev-vdW-DF2": 0.41, "r²SCAN+rVV10 with spin–orbit coupling": 0.43}, "notes_on_the_results": {"caution": ["A carrier spreads over the cell, so this is a shallow, band-like level whose depth is mostly set by the cell's size, above all in the screened hybrid. In r²SCAN+rVV10 it moves by +0.20 eV from Γ to the zone's boundary. At the charge 0 the same atoms were 0.2 eV lower as another defect, in HSE06, which isn't counted."]}}], "agreement_of_the_methods": "HSE06, r²SCAN+rVV10 and rev-vdW-DF2 agree on the sign of the formation energy from the elements, and span 0.14 eV, or 10% of the largest. HSE06, screened hybrid, r²SCAN+rVV10 and rev-vdW-DF2 agree on its charge at mid-gap. From the vacuum, the 4 functionals' (+1/0) levels span 0.13 eV, or 10% of HSE06's gap.", "states": [{"charge": 1, "method": "HSE06", "net_spin_μB": 0, "structure": "One H lies in the sheet's middle plane, in a hollow, with 3 Mo at 1.90 Å.", "Bader_charges_e": ["H -0.30"], "one_electron_levels_in_the_gap_eV": {"HSE06": [], "r²SCAN+rVV10 with spin–orbit coupling": []}, "charge_correction_eV": 0.7, "nearest_atoms": ["H 0.00 0.00 0.00", "Mo 0.00 1.90 0.00", "Mo 1.65 -0.95 0.00", "Mo -1.65 -0.95 0.00", "S -1.68 0.97 1.53", "S 1.68 0.97 1.53", "S 1.68 0.97 -1.53", "S 0.00 -1.94 1.53", "S 0.00 -1.94 -1.53", "S -1.68 0.97 -1.53"]}, {"charge": 0, "method": "HSE06", "net_spin_μB": 1, "structure": "One H lies in the sheet's middle plane, in a hollow, with 3 Mo at 1.90 Å.", "largest_moments_μB": ["Mo 0.16", "Mo 0.16", "Mo -0.10", "Mo 0.09", "Mo 0.09", "Mo 0.09", "Mo 0.09"], "Bader_charges_e": ["H -0.30"], "electrons_spread_over_the_cell": 1, "one_electron_levels_in_the_gap_eV": {"HSE06": [], "r²SCAN+rVV10 with spin–orbit coupling": []}, "nearest_atoms": ["H 0.00 0.00 0.00", "Mo 0.01 1.90 0.00", "Mo -1.64 -0.96 0.00", "Mo 1.65 -0.95 0.00", "S -1.67 0.96 -1.52", "S -1.67 0.96 1.52", "S 1.69 0.96 -1.52", "S 0.01 -1.94 -1.52", "S 1.69 0.96 1.52", "S 0.01 -1.94 1.52"]}], "the_same_neutral_atoms_as_another_defect": {"lower_by_eV": {"HSE06": 0.23, "r²SCAN+rVV10": 0.12}, "method": "HSE06", "net_spin_μB": 1, "structure": "One H lies 1.23 Å beyond the sheet's outer plane of atoms, in line with a site of S along the normal, with 1 S at 1.35 Å."}, "run_times": ["r²SCAN+rVV10 single point in our DFT code (48 atoms): 20 s on 4 vCPUs (AMD EPYC).", "r²SCAN+rVV10 rough relaxations of the search, up to eight in turn, in our DFT code, 16 runs (49 atoms): 17 to 1,293 s each on 4 vCPUs (AMD EPYC 9755).", "relaxations with a learned potential, and not DFT (49 atoms): 3 s on one shared H100.", "r²SCAN+rVV10 single point in our DFT code, 4 runs (108 to 109 atoms): 31 to 162 s each on 16 vCPUs (AMD EPYC, AMD EPYC 9755).", "r²SCAN+rVV10 relaxation in our DFT code, 7 runs (109 atoms): 86 to 477 s each on 16 vCPUs (AMD EPYC 9755, Intel Xeon 6975P-C).", "HSE06 single point in our DFT code (108 atoms): 15 s on one H200.", "HSE06 relaxation in our DFT code, 4 runs (109 atoms): 15 to 35 s each on one H100.", "r²SCAN+rVV10 search for a lower electronic state in our DFT code, 3 runs (109 atoms): 577 to 1,216 s each on 16 vCPUs (AMD EPYC 9755).", "HSE06 search for a lower electronic state in our DFT code, 3 runs (109 atoms): 56 to 120 s each on one H100.", "screened hybrid single point in our DFT code (108 atoms): 25 s on one H200.", "screened hybrid single point with a search for a lower electronic state in our DFT code, 2 runs (109 atoms): 49 to 206 s each on one H100.", "rev-vdW-DF2 single point in our DFT code (108 atoms): 54 s on 16 vCPUs (Intel Xeon).", "rev-vdW-DF2 relaxation with a search for a lower electronic state in our DFT code, 2 runs (109 atoms): 74 to 537 s each on 16 vCPUs (AMD EPYC 9755, Intel Xeon 6975P-C).", "r²SCAN+rVV10 spin–orbit single point in our DFT code (108 atoms): 10 s on one H200.", "r²SCAN+rVV10 spin–orbit single point with a search for a lower electronic state in our DFT code, 2 runs (109 atoms): 18 to 171 s each on one H100."]}